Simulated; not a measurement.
{"formula": "AgInSe2", "space_group": "I-42d", "property": "the electronic and static permittivities, Born charges and optical vibrations at Γ", "method": {"name": "the dielectric response, starting from the crystal as relaxed in r²SCAN+D3", "program": "our DFT code", "as_run": ["Our DFT code calculated the response to a field and the vibrations at Γ by perturbation theory in r²SCAN+D3, for the relaxed crystal. The k-mesh may be coarse for the vibrations. It wasn't refined further, since a small error in their forces would change the static permittivity by under 4%."], "in_general": "Perturbation theory gives the electronic permittivity and, except in most magnets, the Born charges. Where it can't take the ground state's functional, another stands in. Harmonic vibrations give the ions' part. Against measurements, r²SCAN's electronic permittivity was typically 5% off (HSE06's 2%), at worst 31% high or 66% low, and the top frequency 3%. Across 120 crystals, r²SCAN's static permittivity was typically 4% off below 20, and 21% above. Our DFT code gives the electrons' response and force constants. A repeat uses VASP. Our own scripts take slopes where runs give only forces or Berry phases, impose symmetry and sum rules, find the modes, and apply Gonze and Lee's formulas.", "caveats": ["In our tests r²SCAN's ε∞ was 7% above measurement in GaAs, but 29% in Cu₂O, whose band edge has d states."]}, "caution": "Some of these results are doubtful; see the notes after them.", "values": {"electronic_permittivity": null, "static_permittivity": null, "refractive_index": null, "birefringence": null, "lowest_optical_vibration_at_Γ_in_cm⁻¹": null, "highest_vibration_at_Γ_without_the_longitudinal_shift_in_cm⁻¹": null, "highest_vibration_at_Γ_with_the_longitudinal_shift_in_cm⁻¹": null}, "structure": {"cell": {"a": 6.125, "c": 11.776}, "sites": [["Ag", "4a", 0, 0, 0], ["In", "4b", 0, 0, 0.5], ["Se", "8d", 0.256, 0.25, 0.125]], "relaxed_in": "r²SCAN+D3", "starting_structure": "a measured one from the Crystallography Open Database"}, "notes_on_the_results": {"notes": ["Our DFT code calculated the response to a field and the vibrations at Γ by perturbation theory in r²SCAN+D3, for the relaxed crystal. The k-mesh may be coarse for the vibrations. It wasn't refined further, since a small error in their forces would change the static permittivity by under 4%.", "This tool's values are printed only as calculated, and are too unsure to count as results. The response to a field didn't converge with the k-points. Our DFT code puts the error of ε∞ at 2.2.", "Electronic permittivity ε∞, with the ions held: 8.33 in the plane of a and b and 8.62 along c, with a mean of 8.43. Well below the gap and above the vibrations, the mean gives a refractive index of 2.903, and the birefringence is 0.049, with the higher index for a field along c. In r²SCAN+D3, whose gaps are usually too narrow, the least direct gap is only 0.41 eV, so the index and the figures that follow from it may be too large. In our tests r²SCAN's ε∞ was 7% above measurement in GaAs, but 29% in Cu₂O, whose band edge has d states.", "Born charges in e, as means over directions: Ag +1.26, In +2.85, Se −2.06 (principal values −2.89, −1.82 and −1.46).", "Static permittivity, with the ions free and the cell held: 11.1 in the plane of a and b and 11.8 along c, with a mean of 11.3. Of the 2.89 that the ions add to the mean, 0.90 comes from the vibration at 200 cm⁻¹ (kinetic energy 52% Se and 47% In), 0.62 from that at 145 cm⁻¹ (67% Se and 25% Ag) and 0.44 from that at 155 cm⁻¹ (69% Se and 28% Ag). The lowest vibration that adds 0.1 or more is at 113 cm⁻¹ (57% Ag, 28% In and 15% Se), and adds 0.20. The polar vibrations' mean frequency, weighted by what each adds and taken over inverse squares, is 167 cm⁻¹. That leaves out those under 113 cm⁻¹, which together add only 0.09.", "Optical vibrations at Γ, without the longitudinal shift, in cm⁻¹: 20* (×2), 43*, 52, 61* (×2), 113* (×2), 128, 145*, 151, 155* (×2), 168, 192, 200* (×2), 205, 211*, 213* (×2). Those marked * are infrared-active. The lowest one's kinetic energy is 64% Ag and 28% Se, and the highest one's 68% Se and 32% In. With the field that a long polar wave brings, the highest frequency in any direction is 228 cm⁻¹."], "on_the_method": {"caveats": ["This tool's values are printed only as calculated, and are too unsure to count as results.", "In r²SCAN+D3, whose gaps are usually too narrow, the least direct gap is only 0.41 eV, so the index and the figures that follow from it may be too large."]}}, "run_times": {"this_calculation": ["Our DFT code, r²SCAN+D3 DFPT Γ-point phonons, permittivity and Born charges with their ground state (8 atoms, 200 k-points, 800-point k-mesh for the field's response in a reduced basis): 8.9 min on 16 vCPUs (Intel Xeon).", "Our DFT code, r²SCAN+D3 DFPT permittivity and Born charges with their ground state (8 atoms, 800 k-points, 1,920-point k-mesh for the field's response in a reduced basis): 15 min on 32 vCPUs (Intel Xeon).", "Together these used 10 vCPU-hours."]}}